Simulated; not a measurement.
{"formula": "Ti3V2W(PO4)6", "space_group": "R3", "property": "band gap", "method": {"name": "HSE06, without phonons or spin–orbit coupling", "program": "dft", "known_error": "In our tests on 44 magnetic insulators of 3d metals, HSE06 missed the measured gap, mostly an edge of absorption, by 0.7 eV on average, and was usually too wide."}, "notes": ["Spin–orbit coupling, which is left out, may change this gap.", "An atomic sphere holds only a third to three quarters of a 4d or 5d ion's spin.", "Coordinates of k are in the reciprocal axes of the conventional cell.", "The remaining notes are on the crystal's structure and ground state.", "The gap in r²SCAN+U may be too narrow, but a U on Mo or W can also open a gap in a crystal that is really a metal.", "The magnetic orders were compared without spin–orbit coupling, which is strong on W, and can change which is lowest.", "r²SCAN+U can choose the wrong magnetic order, or give one to a crystal that really has none."], "caution": "Some of these results are doubtful; see the notes after them.", "values": {"band_gap_eV": 1.08, "gap_type": "direct", "valence_top_at": "zone-boundary point k = (0, 0.5, 1)", "conduction_bottom_at": "zone-boundary point k = (0, 0.5, 1)", "least_direct_gap_eV": 1.08, "band_gap_with_spin_orbit_eV": null, "sizes_of_the_largest_moments_within_atomic_spheres_μB": {"V": 2.35, "W": 1.39, "Ti": 0.69}}, "structure": {"cell": {"a": 8.655, "c": 20.748}, "sites": [["Ti", "3a", 0, 0, 0], ["Ti", "3a", 0, 0, 0.2114], ["Ti", "3a", 0, 0, 0.5043], ["V", "3a", 0, 0, 0.3569], ["V", "3a", 0, 0, 0.8604], ["W", "3a", 0, 0, 0.7202], ["P", "9b", 0.0074, 0.7104, 0.1074], ["P", "9b", 0.0389, 0.3685, 0.2753], ["O", "9b", 0.0086, 0.1758, 0.2774], ["O", "9b", 0.0254, 0.8278, 0.1656], ["O", "9b", 0.0218, 0.8266, 0.7876], ["O", "9b", 0.1308, 0.4543, 0.3373], ["O", "9b", 0.1313, 0.6675, 0.7121], ["O", "9b", 0.1527, 0.4742, 0.2167], ["O", "9b", 0.1654, 0.4771, 0.5995], ["O", "9b", 0.1713, 0.6835, 0.1027]], "relaxed_in": "r²SCAN+U (U = 1.4 eV on Ti, 1 eV on V and 3 eV on W)", "starting_structure": "a calculated one from the Materials Project"}, "ground_state": {"method": "r²SCAN+U", "program": "dft", "energy_above_hull_meV_per_atom": 27, "band_gap_eV": 0.95, "band_gap_with_spin_orbit_eV": 0.95, "magnetic_order": "ferrimagnetic", "kind_of_order_is_decided_in_this_method": false}, "notes_on_the_results": {"notes": ["Both edges belong to the majority spin.", "The valence bands are as high at the zone-boundary point k = (0, 0, 1.5), to within 0.01 eV.", "HSE06 can hold up moments and open a false gap in a compound of a 4d or 5d metal that is really a metal, as many ruthenates and molybdates are.", "HSE06 with spin–orbit coupling isn't set up here for magnets. The change that the coupling makes in r²SCAN+U would leave a gap of 1.08 eV, but what it does to this partly filled shell there needn't hold in HSE06.", "The remaining notes are on the crystal's structure and ground state.", "The lowest calculated mixture of competing phases rests on the fitted energy of W, with which that metal's compounds are usually off by 0.1 eV for each of its atoms, and seldom by over 0.3. Alloys and other metal-rich compounds of W are left out in r²SCAN+U, and one of them might lower the mixture.", "The magnetic order is undecided, since the lowest states are too close to rank with confidence."]}, "run_times": {"this_property": ["HSE06 single point with band energies, 2 runs (36 atoms, 16 k-points, bands at 2 k-points, spin-polarised): 1.7 to 1.8 min each on 16 vCPUs (AMD EPYC).", "PBEsol+U single point, 2 runs (36 atoms, 9 k-points, spin-polarised): 17 to 20 s each on 4 vCPUs (AMD EPYC).", "PBEsol+U search for the lowest filling of the orbitals (36 atoms, 9 k-points, spin-polarised, light settings): 1.7 min on 4 vCPUs (AMD EPYC).", "Together these used 65 vCPU-minutes."]}}